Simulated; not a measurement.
{"formula": "In7AlAs8", "space_group": "F-43m", "property": "piezoelectric response", "method": {"name": "r²SCAN+rVV10, from the Berry phases and stresses of strained cells, the Born charges and the vibrations at Γ, at 0 K, with the response to a field in r²SCAN", "program": "dft", "known_error": "In our tests of r²SCAN on three crystals like wurtzite, d₃₃ was 2 to 20% from the measured one, and a soft crystal's coefficients, or those whose electrons' and atoms' parts largely cancel, can be much further off."}, "notes": ["The coefficients are the independent ones of one domain, in Voigt's notation, with x along a and y in the plane of a and b. e is for a held strain, and d for a free crystal."], "caution": "Some of these results are doubtful; see the notes after them.", "values": {"largest_longitudinal_e_C_per_m2": 0.08, "largest_longitudinal_d_pC_per_N": 0.9, "largest_shear_d_pC_per_N": 1.6, "size_of_hydrostatic_d_pC_per_N": 0.0, "largest_longitudinal_g_mV_m_per_N": 7.2, "largest_thickness_coupling_k2_percent": 0.0, "largest_shear_thickness_coupling_k2_percent": 0.1, "largest_clamped_film_e31f_C_per_m2": 0.07, "largest_harvesting_figure_GPa": 0.0, "e_C_per_m2": {"e14": 0.07}, "d_pC_per_N": {"d14": 1.6}, "elastic_constants_GPa": {"C11": 88.1, "C12": 49.3, "C44": 40.3}}, "structure": {"cell": {"a": 12.055}, "sites": [["In", "4a", 0, 0, 0], ["In", "24g", 0.0007, 0.25, 0.25], ["Al", "4b", 0.5, 0.5, 0.5], ["As", "16e", 0.3804, 0.3804, 0.3804], ["As", "16e", 0.875, 0.875, 0.875]], "relaxed_in": "r²SCAN+rVV10", "starting_structure": "an ordered model of a disordered alloy, made by putting other elements into a structure from the Materials Project or the Crystallography Open Database and relaxing it with the learned potential PET-OMat"}, "ground_state": {"method": "r²SCAN+rVV10", "program": "dft", "energy_above_hull_meV_per_atom": 8, "magnetic_order": "none"}, "notes_on_the_results": {"notes": ["The longitudinal e is largest in size along [111], at +0.08 C/m². Of that, +0.94 comes from the electrons with the atoms held, and −0.86 from the atoms' shifts.", "A plate's most nearly longitudinal thickness vibration has a coupling k² of under 0.1%, however the plate is cut. A shear thickness vibration's k² is up to 0.1%, with the normal along [110]. Its motion is along (x, y, z) = (0.00, 0.00, 1.00), with an e of 0.07 C/m² in size and a stiffness at zero field of 40.3 GPa. The static permittivity along that normal is 14.7.", "In a film that its substrate holds in the plane, the transverse coefficient e₃₁,f, which is the charge on its faces for a stretch in the plane, is up to 0.07 C/m² in size, with the film's normal along [001]. With that normal, e₃₁,f is −0.07 C/m² for a stretch along (x, y, z) = (0.71, −0.71, 0.00), against +0.07 for one across that. Of the −0.07, −0.82 comes from the electrons with the atoms held, and +0.75 from the atoms' shifts. The harvesting figure e₃₁,f²/ε is under 0.1 GPa.", "In size, the largest longitudinal d is 0.9 pC/N, along [111]. The largest voltage coefficient g of a plate with electrodes on its faces, which is d over the free crystal's permittivity, both along its normal, is 7.2 mV m/N, along [111]. The largest shear coefficient of any cut is 1.6 pC/N in size, with the field along [001], and the shear in the plane normal to the field. The crystal isn't polar, so an equal pressure on all sides gives no polarisation.", "No total e here reaches 0.1 C/m², and two programs' values can differ by 0.02 C/m², so e and the figures that follow from it are rough.", "The remaining notes are on the crystal's structure and ground state.", "In r²SCAN+rVV10, a gap as narrow as this crystal's is often half the real one, or less."]}, "run_times": {"this_property": ["r²SCAN+rVV10 finite-difference Γ-point phonons with their ground state (16 atoms, 5×5×5 k-mesh): 2.4 min on 16 vCPUs (AMD EPYC).", "r²SCAN DFPT permittivity and Born charges with their ground state (16 atoms, 5×5×5 k-mesh, 5×5×5 k-mesh for the density and further k-points of its own for the field's response): 87 s on 16 vCPUs (AMD EPYC).", "r²SCAN+rVV10 single point with Berry-phase polarisation, 3 runs (16 atoms, 6×6×6 k-mesh): 51 s to 2.0 min each on 16 vCPUs (AMD EPYC), summing to 4.7 min.", "Together these used 2.3 vCPU-hours."]}}